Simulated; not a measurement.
{"formula": "Ba2GaSi", "space_group": "P2_1/m", "property": "orbital make-up of the electronic states", "method": {"name": "r²SCAN, with Löwdin's projections of the states", "program": "our DFT code", "known_error": "In our tests on 61 crystals, our DFT code and VASP agreed within 0.05 eV on a centre and 1 point on a share nine times in ten, but another choice of orbitals often changes a share by 10 to 60% of itself, and typically moves a centre by 0.1 eV, or by 0.3 for an early metal's d and 0.7 for a metal's p."}, "notes": ["Our DFT code projects the states on free atoms' orbitals, made orthogonal by Löwdin's method, and our own script averages over energy, so counts and shares are approximate.", "A shell's centre is the mean energy of the middle 80% of its filled states, over all its element's atoms, and its marks are the means around their 10% and 90% points. Its count includes its share of the bonds, so a formally empty shell has one too.", "Energies are from the Fermi level, and states are counted down to −17 eV. A shell may have gaps between its marks, so its centre is a mean and needn't be a level. Weight in a distant band can pull a mark far out, and the centre too.", "Densities of states are of both spins, and are converged to about 5%, except beside narrow peaks and in dips. Those at the Fermi level are averaged over about 0.1 eV, so beside a steep edge they take in its tail.", "The rest of the states lies in shells that aren't named, such as most elements' outer s, or in no orbital, as between the atoms. Most metals' empty p shells aren't projected on, so their neighbours' counts and shares take in part of that weight.", "The empty d shell of Ba is projected on for the shares, and not for the counts.", "The d shell of Ba is wide enough to take in part of the neighbours' states, so its weight at the Fermi level can be too high.", "These states are calculated without spin–orbit coupling, which would split Ba 5p."], "caution": "The crystal's structure or ground state is in some doubt; see the notes after the results.", "values": {"filled_shells": {"Ba 5p": {"electrons_per_atom": 6.0, "centre_eV": -14.03, "lower_mark_eV": -14.3, "upper_mark_eV": -13.8}, "Ga 4s": {"electrons_per_atom": 1.4, "centre_eV": -5.85, "lower_mark_eV": -8.2, "upper_mark_eV": -2.8}, "Ga 4p": {"electrons_per_atom": 2.8, "centre_eV": -1.85, "lower_mark_eV": -7.9, "upper_mark_eV": -0.4}, "Si 3p": {"electrons_per_atom": 3.6, "centre_eV": -1.71, "lower_mark_eV": -5.3, "upper_mark_eV": -0.6}}, "states_at_the_fermi_level_per_eV_per_atom": 0.51, "mean_states_per_eV_per_atom_in_ranges_from_the_fermi_level": {"−1.5 to 0 eV": 0.69, "−0.3 to 0 eV": 0.37, "0 to 0.3 eV": 0.59, "0 to 1.5 eV": 0.72}, "shares_at_the_fermi_level_percent": {"Ba 5d": 54, "Ga 4p": 29, "Si 3p": 9, "Ga 4s": 1, "the rest": 7}, "states_at_the_fermi_level_per_eV_per_atom_of_its_element": {"Ba 5d": 0.55, "Ga 4s": 0.01, "Ga 4p": 0.59, "Si 3p": 0.19}}, "structure": {"cell": {"a": 6.781, "b": 4.299, "c": 9.773, "beta": 108.46}, "sites": [["Ba", "2e", 0.2066, 0.25, 0.4299], ["Ba", "2e", 0.7122, 0.25, 0.93], ["Ga", "2e", 0.6646, 0.25, 0.2772], ["Si", "2e", 0.1622, 0.25, 0.7806]], "relaxed_in": "r²SCAN", "starting_structure": "a calculated one from the Alexandria database"}, "ground_state": {"method": "r²SCAN", "program": "our DFT code", "energy_above_hull_meV_per_atom": 24, "magnetic_order": "ferromagnetic", "kind_of_order_is_decided_in_this_method": false}, "notes_on_the_results": {"notes": ["Within 1.5 eV of the Fermi level the density of states, per eV and atom and averaged over about 0.1 eV, is highest (1.09) at +1.10 eV. Within 1.5 eV of the Fermi level it is lowest (0.34) at −0.20 eV.", "The remaining notes are on the crystal's structure and ground state.", "The magnetic order is undecided, since a rougher run with opposed spins, which are slight within the atomic spheres, ended near or below parallel spins and wasn't followed up. DFT often gives a metal weak moments that the real one lacks, so this one's may not be real."]}, "run_times": {"this_property": ["Our DFT code, r²SCAN single point with density of states, 2 runs (8 atoms, 192 k-points, 1,050-point k-mesh for the density of states, spin-polarised): 65 to 78 s each on 16 vCPUs (AMD EPYC).", "Of these, the runs added for the analysis of the shells (methods run: r²SCAN) used 21 vCPU-minutes.", "Of these, the runs added for the analysis of the Fermi level (methods run: r²SCAN) used 17 vCPU-minutes.", "A calculation may also rest on runs that weren't added for it."]}}